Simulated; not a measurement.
{"material": "amorphous Ge₁₅Te₈₅", "nominal_atomic_percent": {"Ge": 15.0, "Te": 85.0}, "how_its_cells_were_made": "A learned potential (a NEP) cooled 6 melts of about 100 atoms (starting temperature 1200 K) at 0.7 K/ps, under 0.3 GPa, and another, PET-MAD, annealed them. VASP, in r²SCAN+rVV10 without spin, then relaxed each glass's atoms and volume at 0 K. The melts were cooled under a load, which was chosen to bring six trial glasses near their measured densities. So fast a quench leaves more disorder than a real glass has, and the composition may really crystallise or unmix.", "cell": "Number 3 of 6. One cell's values scatter about the glass's.", "atoms_in_the_cell": {"Ge": 15, "Te": 85}, "structure": {"method": "A learned potential's quench, last relaxed in r²SCAN+rVV10 by our DFT code.", "cubic_cell_side_angstrom": 15.392, "positions_angstrom": {"Ge": [[7.06, 2.97, 7.32], [7.68, 2.75, 10.97], [13.72, 1.0, 5.7], [2.25, 13.03, 13.28], [10.38, 6.2, 7.51], [13.66, 12.84, 13.59], [10.34, 10.73, 7.12], [7.56, 0.77, 14.38], [5.64, 12.08, 5.36], [12.2, 4.22, 4.63], [2.86, 11.25, 3.8], [11.73, 3.79, 11.75], [13.1, 12.5, 1.95], [11.93, 13.81, 8.79], [12.74, 9.19, 14.79]], "Te": [[14.43, 8.69, 7.85], [9.7, 3.29, 7.52], [11.66, 6.69, 5.1], [2.21, 7.38, 2.4], [9.33, 14.94, 13.01], [0.46, 1.25, 9.14], [12.59, 3.56, 2.11], [2.76, 13.04, 9.36], [1.99, 2.33, 5.22], [7.21, 4.27, 0.82], [7.91, 7.08, 6.66], [5.5, 12.94, 9.79], [5.5, 14.43, 15.04], [11.16, 2.86, 14.12], [13.75, 11.99, 8.37], [4.86, 9.72, 4.44], [8.19, 8.66, 9.51], [0.59, 1.1, 13.8], [1.03, 3.0, 0.46], [14.18, 3.54, 6.19], [6.13, 4.2, 9.44], [1.64, 4.74, 3.26], [10.24, 5.46, 14.42], [6.7, 10.53, 1.2], [6.25, 2.65, 13.18], [9.46, 4.67, 10.75], [2.82, 10.3, 8.63], [15.05, 8.46, 2.5], [8.64, 9.54, 5.44], [13.26, 5.91, 11.74], [8.44, 5.64, 2.87], [11.07, 6.12, 1.62], [4.47, 4.47, 2.08], [8.53, 1.65, 1.25], [3.67, 2.15, 0.82], [4.62, 8.13, 10.48], [10.16, 2.66, 4.85], [10.44, 14.42, 0.51], [14.61, 11.02, 15.24], [11.54, 0.06, 6.8], [13.02, 15.1, 14.91], [6.55, 0.47, 7.71], [13.82, 6.95, 0.26], [11.21, 14.31, 3.33], [0.51, 10.53, 4.71], [5.92, 3.75, 5.09], [12.14, 10.16, 2.97], [4.58, 1.35, 4.73], [6.97, 13.57, 3.71], [13.49, 5.14, 9.07], [12.26, 14.99, 11.06], [6.32, 11.23, 7.76], [15.08, 13.07, 3.76], [10.51, 9.74, 0.69], [3.3, 3.21, 10.87], [8.83, 8.6, 13.51], [1.55, 13.59, 0.38], [3.44, 11.68, 1.27], [4.14, 14.77, 12.58], [0.62, 15.35, 6.46], [5.81, 6.25, 12.24], [6.32, 8.47, 14.68], [12.79, 2.31, 9.87], [0.71, 9.13, 9.95], [10.91, 8.82, 8.84], [11.55, 11.9, 12.34], [13.76, 0.77, 3.1], [8.3, 10.52, 11.6], [1.61, 7.07, 13.06], [2.53, 9.06, 14.78], [7.53, 12.48, 14.83], [9.48, 12.78, 8.56], [0.58, 6.89, 6.31], [3.38, 13.4, 5.2], [1.83, 5.49, 8.29], [0.1, 13.51, 11.81], [3.71, 10.87, 13.02], [9.34, 12.11, 3.53], [4.26, 6.81, 8.07], [12.3, 9.16, 12.24], [3.5, 5.17, 13.45], [0.61, 2.88, 11.62], [3.26, 1.02, 9.0], [12.51, 11.61, 5.93], [8.16, 0.34, 10.04]]}}, "density": {"method": "The volume that VASP's r²SCAN+rVV10 gave after the learned potential's quench.", "known_error": "It was about 4% under the measured density in 32 chalcogenide glasses and films.", "g_per_cm3": 5.44}, "thermal_conductivity": {"method": "Calculated by the harmonic theory of Allen and Feldman, in r²SCAN+rVV10 without spin, by our plane-wave PAW DFT code. That relaxed the cell's atoms again at its volume, to 0.003 eV/Å, and found its force constants by perturbation theory, at 300 eV and Γ. They were interpolated to 4×4×4 wavevectors, with the long-ranged forces of the Born charges. A mode's diffusivity sums its couplings to the others by the heat flux, and we gave that sum's delta function a Gaussian's standard deviation of 0.26 meV, which is four spacings of the lower half of the modes. The modes have Bose–Einstein statistics, and the structure is frozen at every temperature. Anharmonicity, the long free paths of sound waves, any electrons' heat and a film's interfaces are left out.", "known_error": "It usually reads low, and it failed its check on changes. For about 35 chalcogenide glasses and films at room temperature, it gave a median of about 0.75 of the measured value, and 0.6 to 1.15 for eight in ten. Most bulk selenides read about 0.7, as did Ge₂Sb₂Te₅, the best-measured film, while one laboratory's films and two Te-rich glasses mostly read high. It followed the changes among bulk Ge–Ga–Se glasses, but among like tellurides it did worse than assuming none. Other temperatures are unchecked, and many such glasses soften or crystallise below 600 K.", "at_300_k_w_per_m_k": 0.127, "along_x_y_and_z_at_300_k_w_per_m_k": [0.125, 0.131, 0.125], "by_temperature_w_per_m_k": {"100 K": 0.121, "150 K": 0.125, "200 K": 0.126, "250 K": 0.127, "300 K": 0.127, "400 K": 0.128, "500 K": 0.128, "600 K": 0.128}}, "dielectric_response": {"method": "Perturbation theory in r²SCAN+rVV10 by our DFT code, on one shifted k-point, with the ions' part from the harmonic modes at Γ. One soft mode can dominate that part in a cell.", "known_error": "These weren't checked against measurements, and defect levels in a quenched cell's gap can inflate them. In 99 chalcogenide cells the electronic constant was a median 6% above that of a method in VASP, and the static one 9%. In this cell, the program warned that the k-points may be too few for this response.", "electronic_dielectric_constant": 18.0, "static_dielectric_constant": 39.5, "mean_born_charges_e": {"Ge": 2.24, "Te": -0.4}}, "run_times": ["r²SCAN+rVV10 relaxation, perturbation theory with a field and Allen–Feldman sums in our DFT code (100 atoms): 3,384 s on 16 vCPUs (AMD EPYC)."]}